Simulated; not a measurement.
{"formula": "CsNaTiTe3", "space_group": "C2/c", "property": "Bader charges", "method": {"name": "r²SCAN+rVV10, with Bader's analysis of the density", "program": "our DFT code", "known_error": "In our tests on over 100 crystals, our DFT code's and VASP's mean charges of an element differed by 0.01 e in the median, and by about 0.3 e at most, in perchlorates, where our DFT code's match a calculation with all the electrons."}, "notes": ["A Bader charge is not an oxidation state: in a salt it's usually smaller, and in an alloy it also counts how the atoms share the space.", "Our own script averages the atoms' charges, and gives any maximum of the density on a bond between two like atoms of a non-metal or metalloid to those atoms.", "The values leave out spin–orbit coupling.", "The remaining notes are on the crystal's structure and ground state.", "Without spin–orbit coupling, a narrow gap in r²SCAN+rVV10 of a compound of Sb, Te, Hg or Tl can be too wide as well as too narrow."], "structure": {"cell": {"a": 7.904, "b": 14.973, "c": 7.548, "beta": 100.25}, "sites": [["Cs", "4e", 0, 0.2448, 0.25], ["Na", "4e", 0, 0.9249, 0.25], ["Ti", "4e", 0, 0.5529, 0.25], ["Te", "4e", 0, 0.7234, 0.25], ["Te", "8f", 0.2258, 0.4649, 0.501]], "relaxed_in": "r²SCAN+rVV10", "starting_structure": "a calculated one, made by putting other elements into a structure from the Materials Project or the Crystallography Open Database and relaxing it with the learned potential PET-OMat"}, "values": {"mean_charges_e": {"Cs": 0.79, "Na": 0.84, "Ti": 1.54, "Te": -1.05}, "mean_basin_volumes_Å3": {"Cs": 40.8, "Na": 10.5, "Ti": 12.1, "Te": 52.1}}, "ground_state": {"method": "r²SCAN+rVV10", "program": "our DFT code", "energy_above_hull_meV_per_atom": 20, "magnetic_order": "none"}, "run_times": {"this_property": ["Our DFT code, r²SCAN+rVV10 single point with Bader charges (12 atoms, 96 k-points): 21 s on 16 vCPUs (Intel Xeon)."]}}